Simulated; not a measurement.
{"formula": "VRuAs", "space_group": "F-43m", "property": "surface energy and band edges", "of": {"face": "(1 1 1)", "terminations": ["As, with Ru at 0.83 Å beneath it as cut", "V, with Ru at 0.83 Å beneath it as cut"]}, "method": {"name": "r²SCAN on a slab, with HSE06 for the band edges that are marked so", "program": "dft", "known_error": "In our tests on ten faces, ionisation energies were on average 0.4 eV off in HSE06 and 0.8 in r²SCAN, and up to 1.1 and 1.7 too low (MgO), and seven faces' affinities 0.3 and 0.4 eV off on average, and up to 0.9 and 1.2; the surface energy is untested."}, "notes": ["The band edges given are the crystal's own.", "The surface stress is rough: in our test on one face of a metal, it went from 0.8 to 1.9 N/m with the mesh and the thickness.", "The cut breaks 21.0 V–As (2.87 Å), 7.0 Ru–As (2.49 Å) and 7.0 V–Ru (2.49 Å) bonds per nm², for the two new faces together.", "The slab's two sides differ, so its energy and stress are their means, and any pair of numbers is in the order of the terminations.", "The slab is bare and stoichiometric. A learned potential (PET-OMat) chose its cut and starting positions, from which r²SCAN relaxed it, with its middle held. A reconstruction may have been missed."], "caution": "Some of these results are doubtful; see the notes after them.", "values": {"mean_surface_energy_J_per_m2": 1.96, "ionisation_energy_eV": [5.26, 4.02], "electron_affinity_eV": [4.82, 3.58], "ionisation_energy_hse06_eV": [5.42, 4.44], "electron_affinity_hse06_eV": [4.26, 3.27], "work_function_eV": [5.04, 3.8], "mean_tensile_surface_stress_averaged_over_directions_N_per_m": -0.3, "outer_atoms_move_out_from_slab_middle_A": [{"As": -0.23}, {"V": -0.17}]}, "structure": {"cell": {"a": 5.75}, "sites": [["V", "4a", 0, 0, 0], ["Ru", "4c", 0.25, 0.25, 0.25], ["As", "4b", 0.5, 0.5, 0.5]], "relaxed_in": "r²SCAN", "starting_structure": "a calculated one from the Open Quantum Materials Database", "slab": {"atoms": 21, "thickness_A": 23.2, "surface_cell": {"a": 4.07, "b": 4.07, "gamma": 120.0}}}, "ground_state": {"method": "r²SCAN", "program": "dft", "energy_above_hull_meV_per_atom": 0, "magnetic_order": "none"}, "notes_on_the_results": {"notes": ["The slab has next to no gap, because its faces have states of their own or charge passes between them. Moments or a larger reconstruction could open a gap and lower the energy.", "The band edges in HSE06 rest on its gap for the crystal, of 1.16 eV. In our tests on eight semiconductors of Ru or Ir, HSE06's gaps were 0.3 eV wider than measured on average, and r²SCAN's were the nearer in six.", "HSE06 was run on a mesh that is coarse for a slab with no gap, so its band edges are less sure.", "The remaining notes are on the crystal's structure and ground state.", "Learned potentials relaxed some other structures of this formula and put them higher, and DFT didn't calculate them, so one may still be lower.", "In r²SCAN, a gap as narrow as this crystal's is often half the real one, or less."]}, "run_times": {"this_property": ["The learned potential PET-OMat, first guess at the structure, which DFT may not use (3 atoms): 10 s on 4 vCPUs (AMD EPYC).", "The learned potential PET-OMat, screening and relaxations of candidate slabs, 3 runs (at most 128 atoms): from 30 s (1 face) to 99 s (7 faces) on 16 vCPUs (AMD EPYC), summing to 2.8 min.", "r²SCAN single point, 8 runs (cell with vacuum): from 16 s (21 atoms, 196 k-points) to 4.7 min (36 atoms, 112 k-points) on 16 vCPUs, summing to 12 min.", "r²SCAN single point, 10 runs: from 15 s (15 atoms, 25 k-points, cell with vacuum) to 2.7 min (3 atoms, 4,480 k-points) on 4 vCPUs (Intel Xeon), summing to 10 min.", "r²SCAN relaxation in a fixed cell, 8 runs (cell with vacuum): from 16 s (15 atoms, 81 k-points, 4 steps) to 1.9 min (27 atoms, 81 k-points, 5 steps) on 16 vCPUs, summing to 8.0 min.", "r²SCAN relaxation in a fixed cell (15 atoms, 36 k-points, cell with vacuum, 5 steps): 50 s on 4 vCPUs (Intel Xeon).", "HSE06 single point with band energies (3 atoms, 7×7×7 k-mesh, bands at 7 k-points): 14 s on 16 vCPUs (AMD EPYC).", "r²SCAN single point with band energies (3 atoms, 7×7×7 k-mesh, bands at 1 k-point): 6 s on 4 vCPUs (Intel Xeon).", "r²SCAN single point with band energies (21 atoms, 196 k-points, bands at 16 k-points, cell with vacuum): 39 s on 16 vCPUs (Intel Xeon).", "HSE06 single point, 3 runs (cell with vacuum): from 39 s (15 atoms, 25 k-points) to 3.8 min (27 atoms, 15 k-points) on 16 vCPUs, summing to 5.5 min.", "Together these used 8.5 vCPU-hours.", "These runs were for 3 cuts of its faces together."]}}